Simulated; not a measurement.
{"formula": "CaTa2O(P4O13)(P2O7)", "space_group": "C2/m", "property": "point defect", "of": {"defect": "Ti on Ta's site", "site": ["Ta", "4g", 0, 0.2444, 0]}, "method": {"name": "r²SCAN supercell at one k-point, searched from several starting structures in PBEsol, corrected for its size, and set against HSE06's band edges", "program": "VASP 6.6.1, with our DFT code for the band edges and the permittivity, and pydefect 0.10.1 for the correction", "known_error": "Twenty-four acceptors' levels were 0.26 eV from measured ones on average, and mostly too deep, and localised holes were up to 0.8 eV too deep; formation energies were 0.5 eV off for Schottky and Frenkel pairs, nearly all in halides, and a like calculation of neutral oxygen vacancies was 0.8 eV off."}, "notes": ["Where Ti has a partly filled d or f shell, its levels are less sure, since r²SCAN misplaces such a shell.", "Only the nearest neighbours are listed, so longer bonds may be left out. In such a compound of Ta, HSE06's gap may be too wide as well as too narrow, and the levels' depths err with it. The edges' error also passes into the formation energies of charged states, and of those with a shallow or localised carrier.", "The remaining notes are on the crystal's structure and ground state.", "In a wide-gap oxide of Ti, V, Nb, Ta, Mo or W, the gap in r²SCAN is typically 0 to 15% below the measured edge of absorption, by our tests."], "caution": "Some of these results are doubtful; see the notes after them.", "values": {"host_band_gap_eV": 4.82, "stable_charges": [0, -1], "further_charges_may_be_stable": true, "transition_levels": [{"charges": "0/-1", "above_valence_band_eV": 1.79, "below_conduction_band_eV": 3.03, "kind": "hole localised at the defect"}], "formation_energy_with_fermi_level_at_valence_band_top_eV": {"0": 1.97, "-1": 3.76, "-2": 8.68}, "formation_energy_with_fermi_level_in_mid_gap_eV": 1.35, "growth_for_these_energies": {"favours_the_defect": "most", "chemical_potentials_from_elements_at_0_K_eV": {"Ti": -9.73, "Ta": -9.38}, "in_equilibrium_with": ["O₂ gas at 1000 K and 1 bar", "solid CaP₄O₁₁ from the Materials Project", "solid CaP₂O₆", "solid TiTa(PO₄)₃ from the Materials Project"]}, "unpaired_electrons": {"0": 1, "-1": 0}, "capture_of_a_carrier": {"charge_before": 0, "captures": "electron", "zero_phonon_line_eV": 3.03, "relaxation_energy_eV": 1.37, "mean_phonon_energy_meV": 92, "huang_rhys_factor": 15.0, "classical_barrier_to_nonradiative_capture_eV": 0.5, "emission_peak_if_radiative_eV": 1.66, "emission_width_at_300_K_eV": 0.86}}, "structure": {"cell": {"a": 13.312, "b": 10.642, "c": 12.413, "beta": 96.08}, "sites": [["Ca", "4i", 0.2248, 0, 0.6334], ["Ta", "4g", 0, 0.2444, 0], ["Ta", "4i", 0.2867, 0, 0.3209], ["P", "4i", 0.1403, 0, 0.9088], ["P", "4i", 0.3434, 0, 0.043], ["P", "8j", 0.0597, 0.2644, 0.6027], ["P", "8j", 0.1108, 0.2399, 0.267], ["O", "4h", 0, 0.3321, 0.5], ["O", "4i", 0.1265, 0, 0.7896], ["O", "4i", 0.2595, 0, 0.9428], ["O", "4i", 0.2779, 0, 0.4601], ["O", "4i", 0.2974, 0, 0.1463], ["O", "8j", 0.0245, 0.1956, 0.3385], ["O", "8j", 0.0573, 0.2386, 0.1497], ["O", "8j", 0.0943, 0.3815, 0.9722], ["O", "8j", 0.0988, 0.1161, 0.9647], ["O", "8j", 0.1014, 0.3701, 0.6764], ["O", "8j", 0.1306, 0.1702, 0.5689], ["O", "8j", 0.1518, 0.364, 0.2991], ["O", "8j", 0.185, 0.1312, 0.2774]], "relaxed_in": "r²SCAN", "starting_structure": "a guess, made by putting other elements into another crystal's structure, and relaxing or resizing it with learned potentials"}, "ground_state": {"method": "r²SCAN", "program": "our DFT code", "energy_above_hull_meV_per_atom": 0, "magnetic_order": "none"}, "notes_on_the_results": {"notes": ["Charges from +1 to −2 were calculated, in a supercell of 120 atoms whose images lie 10.6 Å apart. There, at one mean-value k-point, away from Γ, VASP relaxed ten defect structures with PBEsol, and then, with r²SCAN, the best at each charge that the defect held. A relaxation stops, often at its first step in the second functional, once it is predicted to gain under 4 meV more in the first or 8 meV in the second, and that gain is counted. One that runs out of steps may have up to 50 meV left. The size correction (after Kumagai and Oba) uses a static permittivity of 6.7 to 7.9 by axis. Of two sites it is on the one that is lowest at a charge of −1, by 0.40 eV in PBEsol. Its other charges were started only there, and on another site its levels may differ.", "Aligned by the mean electrostatic potential, HSE06's valence-band top lies 0.81 eV below r²SCAN's, and its conduction-band bottom 0.31 eV above r²SCAN's, whose gap is 3.70 eV with the supercell's settings. These values leave out spin–orbit coupling, which narrows the ground state's gap by 0.04 eV. Unless it is said below, a deep level stays put while those edges move, so its depth changes by that edge's shift.", "At the level (0/−1) the hole is localised on a single O (one with 1 Ca and 1 P neighbours). Its energy is taken from the orbital that it empties, in the distorted cell with that orbital filled, since r²SCAN would spread it out, and moves with the valence-band top from r²SCAN to HSE06. It isn't known whether the defect can turn positive, since no starting structure put a second hole into the first one's distortion.", "At a charge of −1, it has 6 O at 1.90 to 1.97 Å, where Ta had 6 O at 1.93 to 1.98 Å. At a charge of 0 the defect has the localised hole. 73% of its orbital is on one O, with 19% in all on two more O nearby. The first O's bond to P, of 1.47 Å, lengthens by 0.08 Å, and its bond to Ca, of 2.27 Å, lengthens by 0.16 Å.", "At a charge of 0 the defect can capture an electron from the conduction-band bottom, which frees 3.03 eV. The atoms then move, by 2.9 amu^½ Å in mass-weighted distance, and give 1.37 eV to phonons, so the emission peaks at 1.66 eV. Of that relaxation, 0.36 eV is the correction for the cell's size, mostly for the ions' polarisation beyond it. The motion and its forces are only those within the cell. By the forces that set off that motion, the phonons' mean energy is 92 meV, and so the Huang–Rhys factor is 15. That makes the band 0.84 eV wide at half its height in the cold, and 0.86 eV at 300 K. The two states' parabolas cross 0.50 eV up, which is the classical barrier to capture without light. Any error in HSE06's gap passes into these energies. Stiff modes rule the phonons' mean energy, so the Huang–Rhys factor is a lower bound. The electron is taken from its band's edge, though by this method it first traps itself in this crystal, by 0.63 eV, which would lower the zero-phonon line by as much. In our tests in GaN, this method's emission peaks were 0.15 to 0.9 eV too low.", "By this method a hole also traps itself in the perfect crystal, by 1.19 eV, so no more than the rest of its depth binds it to the defect.", "O₂ is taken as no richer than at 1000 K and 1 bar, and all else is at 0 K. With the Fermi level less than 1.06 eV below the conduction-band bottom its energy is below zero, so it would form until it had pushed the Fermi level back."]}, "run_times": {"this_property": ["Our DFT code, r²SCAN single point (60 atoms, 16 k-points): 8 s on 16 vCPUs (AMD EPYC).", "Our DFT code, HSE06 single point with band energies (60 atoms, 9 k-points, bands at 1 k-point): 4.2 min on 32 vCPUs (Intel Xeon).", "Our DFT code, r²SCAN single point with band energies (60 atoms, 30 k-points, bands at 4 k-points): 17 s on 16 vCPUs (AMD EPYC).", "Our DFT code, r²SCAN DFPT Γ-point phonons, permittivity and Born charges with their ground state (60 atoms, 16 k-points, further k-points of its own for the field's response): 7.6 min on 16 vCPUs (Intel Xeon).", "pydefect, finite-size charge corrections, 17 runs: 2 to 5 s each on 4 vCPUs (AMD EPYC), summing to 46 s.", "Its runs, timed or not, include those on the perfect crystal, and any on an element, but not those behind its hull of competing phases."]}}